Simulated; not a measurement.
{"formula": "CsSbS2", "space_group": "P2_1/c", "property": "the band gap as a Kohn–Sham gap plus an explicit derivative discontinuity", "method": {"name": "the GLLB-SC potential, starting from the crystal as relaxed in r²SCAN+rVV10", "program": "GPAW 26.7.0", "run_in": "GLLB-SC", "in_general": "Kuisma and colleagues' potential (2010) models exact exchange, and jumps when an electron is added. It runs self-consistently on the ground state's structure, in any antiferromagnetic order, without spin–orbit coupling. Against measured gaps (Tran and Blaha's list, 2017), at measured cells, ours err by 0.35 eV without bias for 29 common s–p semiconductors. They average 0.8 eV too high for 19 wide-gap insulators, and 0.9 too low for four copper(I) compounds. GPAW gives the levels and the discontinuity, and our own scripts find the band edges. Any check in JDFTx uses pseudopotentials from an atomic solver of our own, since it can't read GPAW's files."}, "structure": {"cell": {"a": 7.539, "b": 9.802, "c": 7.121, "beta": 102.32}, "sites": [["Cs", "4e", 0.1564, 0.0688, 0.2896], ["Sb", "4e", 0.4059, 0.6675, 0.3617], ["S", "4e", 0.1849, 0.7452, 0.547], ["S", "4e", 0.3174, 0.0655, 0.8019]], "relaxed_in": "r²SCAN+rVV10", "starting_structure": "a measured one from the Crystallography Open Database"}, "values": {"band_gap_in_GLLB-SC_in_eV": 3.2, "excess_of_the_least_direct_gap_over_the_band_gap_in_GLLB-SC_in_eV": 0.17}, "notes_on_the_results": {"notes": ["Band gap in GLLB-SC, by GPAW, on the structure that r²SCAN+rVV10 gave: 3.20 eV, indirect, from a point near k = (0.05, 0, 0.33) to a point near k = (0.33, 0, 0). The least direct gap is 3.37 eV, at a point near k = (0.27, 0.26, 0.03). Here k is in the reciprocal axes of the conventional cell.", "The Kohn–Sham levels lie 2.25 eV apart, and the derivative discontinuity raises the empty ones by 0.95 eV.", "Band gap in r²SCAN+rVV10 itself, by our DFT code in the ground state: 2.15 eV, indirect, from a point near k = (0.05, 0, 0.34) to a point near k = (0.33, 0, 0)."]}, "run_times": {"this_calculation": ["GPAW, GLLB-SC ground state and band-edge search (16 atoms, 20 k-points): 14 min on 16 vCPUs (AMD EPYC)."]}}